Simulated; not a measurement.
{"step": "H in the O vacancy → the vacancy + H on a nearby anion, in a cell of charge +1", "site": "a vacancy of O", "place": "1.0 Å into the amorphous InGaZn₄O₇ from interface 1, amorphous InGaZn₄O₇ under amorphous Al₂O₃", "stack": "amorphous Al₂O₃ on amorphous InGaZn₄O₇", "series": ["the reactions of one O vacancy (at O248, a vacancy of O) in a stack of amorphous Al₂O₃ on amorphous InGaZn₄O₇, by the reagent", "the step H in the O vacancy → the vacancy + H on a nearby anion, in a cell of charge +1, at the O vacancy of amorphous InGaZn₄O₇ in a stack of amorphous Al₂O₃ on amorphous InGaZn₄O₇, by its depth at interface 1, amorphous InGaZn₄O₇ under amorphous Al₂O₃"], "model": "The clean cell has 273 atoms and is 11.0 × 11.0 Å in the plane. It repeats 14 Å of amorphous InGaZn₄O₇ and 11 Å of amorphous Al₂O₃, with no vacuum. The periodic stack has 14 Å of amorphous InGaZn₄O₇ and 11 Å of amorphous Al₂O₃, with two abrupt interfaces and no hydrogen. Both glasses were melted and quenched together, with walls to keep their cations from mixing, on the learned potential NEP89, and then annealed on the learned potential PET-MAD, while a restraint kept the layers from polarising along the normal. This one was chosen from 10 that r²SCAN relaxed, by their energies, gaps, built-in fields and odd coordinations. r²SCAN aged it by keeping whichever of 490 local disturbances lowered it, and relaxed its atoms and its period at a fixed area. The disorder of so small a cell leaves a built-in field of about 0.6 V/nm in the amorphous Al₂O₃, in r²SCAN. It is one model of many possible local structures.", "method": "Plane-wave PAW DFT in our DFT code, with waves that fade out about a cutoff of 510 eV and end at 561, the one k-point (¼, ¼, ¼) and 0.01 eV of Gaussian smearing. A model of springs sketched routes for this step, with its possible partners and the sides from which they meet. A learned potential followed those, and proposed 4 routes. The meta-GGA r²SCAN took a single point at each one's top, and relaxed the ends of the lowest 3, with all atoms free in a fixed lattice. It ran a climbing-image nudged elastic band of five inner images on 2 of them, and the one with about the lowest top is given, with a preference for the named bonds and for low ends. The screened hybrid HSE06 then relaxed that route's ends and band again. The values in the double range-separated hybrid HISS are single points on HSE06's structures. A charge's periodic images are removed by this study's own solution of Komsa and Pasquarello's model for layered dielectrics. A band edge is the bulk's in the same functional, lined up by the potential in its layer. Every functional's start, top and end were solved with a search for lower electronic states. This is one step at one site of one model, and another mechanism can be lower. The energies have no vibrations, tunnelling or temperature.", "known_errors": "Against 10 measured activation energies of H₂'s reaction with dangling bonds and of the H's loss, with zero-point terms, HSE06 was 0.35 eV off on average (16% of their size). That missed our marks, but beat predicting no change between like cases. The others' mean misses were: HISS 0.36 eV (17%), r²SCAN 0.39 eV (18%). At the Si and Ge of a channel, its barriers counted from H₂ in the gas were on average 0.33 eV too low (21%), and its energies to free an H atom 0.48 eV too high (18%). Some of the measured barriers count from H₂ dissolved in the oxide, which could move that first error by 0.1 eV (6%) either way. Those are all in Si, SiGe, SiC or SiO₂, and no other material's, passivant's or step's energy was checked. In 162 cases drawn at random, a wider search from another seed found a top over 0.1 eV lower in r²SCAN for 11, by up to 1.05 eV (65% of its barrier). In 124 cases, VASP's r²SCAN barrier on the same structures differed by 0.01 eV on average (0.9%).", "conventions": "The reaction energy is the end's less the start's. Each is this route's own local minimum, with the reactants or the products side by side, and their lowest form can lie well under it. Atoms keep their numbers in the clean stack, but for added ones and the site's own H, which follow those, and z runs across the layers. Each near atom is given in one periodic image, so a bond may cross the cell's edge. An IAO charge is an atom's charge in our DFT code's intrinsic atomic orbitals. This thin cell's gap is wider than the bulk's, so it can hold a carrier on atoms that it would leave in a thick layer.", "bonds_in_HSE06": {"broken": ["Ga5–H274", "Zn34–O255", "Zn34–H274"], "formed": ["Ga5–Zn34", "O143–H274"]}, "barrier_eV": {"HSE06": 1.77, "HISS": 1.99, "r²SCAN": 1.7}, "reverse_barrier_eV": {"HSE06": 1.57, "HISS": 1.69, "r²SCAN": 1.45}, "reaction_energy_eV": {"HSE06": 0.2, "HISS": 0.3, "r²SCAN": 0.25}, "agreement_of_the_functionals": {"spread_of_the_barrier": "0.29 eV, or 16% of HSE06's barrier", "all_give_the_reaction_energy_one_sign": true}, "paths": {"HSE06": {"distance_along_it_angstrom": [0.0, 0.69, 1.39, 2.06, 2.6, 3.2, 3.66], "uncorrected_energy_eV": [0.0, 0.21, 0.85, 1.76, 0.68, 0.26, 0.19], "lengths_angstrom": {"Ga5–Zn34": [2.87, 3.04, 3.03, 2.79, 2.63, 2.48, 2.44], "Ga5–H274": [1.65, 1.63, 1.61, 1.68, 1.99, 2.4, 2.52], "Zn34–O255": [2.29, 2.26, 2.42, 2.5, 2.62, 2.82, 2.81], "Zn34–H274": [1.76, 1.65, 1.57, 1.76, 2.13, 2.47, 2.59], "O143–H274": [2.75, 2.55, 2.1, 1.42, 0.98, 0.97, 0.97]}}, "r²SCAN": {"distance_along_it_angstrom": [0.0, 0.7, 1.32, 2.04, 2.56, 3.1, 3.64], "uncorrected_energy_eV": [0.0, 0.21, 0.76, 1.69, 0.78, 0.35, 0.25], "lengths_angstrom": {"Ga5–Zn34": [2.85, 3.02, 3.05, 2.78, 2.64, 2.48, 2.43], "Ga5–H274": [1.65, 1.62, 1.6, 1.69, 1.98, 2.35, 2.52], "Zn34–O255": [2.25, 2.22, 2.34, 2.45, 2.56, 2.75, 2.8], "Zn34–H274": [1.75, 1.64, 1.55, 1.73, 2.08, 2.39, 2.58], "O143–H274": [2.74, 2.54, 2.14, 1.43, 0.99, 0.97, 0.98]}}}, "hydrogen's_vibrations_in_r²SCAN": {"moving_atoms_with_all_others_held": ["H274"], "harmonic_modes_per_cm": {"start": [710, 1035, 1597], "top": ["1078i", 728, 1604], "end": [917, 991, 3355]}, "zero_point_energy_to_add_eV": {"barrier": {"H": -0.063, "D": -0.044}, "reverse_barrier": {"H": -0.182, "D": -0.129}, "reaction_energy": {"H": 0.119, "D": 0.084}}}, "rates": {"about": "Estimates as (kT/h) exp(−barrier/kT), with any zero-point term above, and with no entropy or tunnelling. They are for atoms that already lie as at that end, so the supply of a reactant isn't in them. A barrier under 0.15 eV has none, nor has a path with no top between its ends, or an end that is held or that lies over a dip. The isotope ratio is from the harmonic partition functions of the modes above. An error of 0.1 eV is a factor of 18 at 125 °C, and of 6 at 400 °C.", "forward at 125 °C": {"log10_per_second": {"HSE06": -8.7, "HISS": -11.5, "r²SCAN": -7.8}, "spread_in_decades": 3.7, "rate_over_that_with_D_for_every_moving_H": 1.8}, "forward at 400 °C": {"log10_per_second": {"HSE06": 0.4, "HISS": -1.3, "r²SCAN": 0.9}, "spread_in_decades": 2.2, "rate_over_that_with_D_for_every_moving_H": 1.6}, "reverse at 125 °C": {"log10_per_second": {"HSE06": -4.7, "HISS": -6.2, "r²SCAN": -3.1}, "spread_in_decades": 3.1, "rate_over_that_with_D_for_every_moving_H": 4.8}, "reverse at 400 °C": {"log10_per_second": {"HSE06": 2.8, "HISS": 1.9, "r²SCAN": 3.7}, "spread_in_decades": 1.8, "rate_over_that_with_D_for_every_moving_H": 2.6}}, "electrons_in_HSE06": {"gap of amorphous InGaZn₄O₇, eV": 2.47, "start": {"iao_charges": {"H274": -0.28, "Al185": 1.3, "Ga4": 1.13, "Ga5": 0.85, "O143": -1.0}}, "top": {"iao_charges": {"H274": 0.03, "Al185": 1.29, "Ga4": 1.12, "Ga5": 0.7, "O143": -0.97}, "localised orbitals over the valence edge of amorphous InGaZn₄O₇": [{"eV": 0.5, "spin": "both", "filling": 1.0, "largest_shares": {"O143": 0.24, "H274": 0.16, "Zn34": 0.12, "Ga5": 0.11}}]}, "end": {"iao_charges": {"H274": 0.35, "Al185": 1.28, "Ga4": 1.11, "Ga5": 0.37, "O143": -0.86}, "localised orbitals over the valence edge of amorphous InGaZn₄O₇": [{"eV": 0.58, "spin": "both", "filling": 1.0, "largest_shares": {"Ga5": 0.28, "Zn34": 0.22, "O259": 0.09, "O203": 0.09}}]}}, "ends_in_HSE06": {"start": [{"atom": "H274", "bonds_angstrom": {"Ga5": 1.647, "Zn34": 1.762}, "bond_angles_degrees": [114.6]}, {"atom": "Al185", "bonds_angstrom": {"O203": 1.695, "O197": 1.72, "O116": 1.776, "O94": 1.955}, "bond_angles_degrees": [87.5, 108.2, 111.9, 112.4, 116.0, 119.8]}, {"atom": "Ga4", "bonds_angstrom": {"O115": 1.841, "O77": 1.87, "O215": 1.878, "O104": 1.899}, "bond_angles_degrees": [89.4, 103.8, 107.9, 110.3, 117.3, 127.5]}, {"atom": "Ga5", "bonds_angstrom": {"H274": 1.647, "O74": 1.841, "O143": 1.849, "O259": 1.869}, "bond_angles_degrees": [103.3, 103.6, 107.9, 109.1, 113.6, 119.3]}, {"atom": "O143", "bonds_angstrom": {"Ga5": 1.849, "Zn53": 1.944, "In15": 2.174}, "bond_angles_degrees": [112.5, 116.7, 128.7]}], "end": [{"atom": "H274", "bonds_angstrom": {"O143": 0.975}}, {"atom": "Al185", "bonds_angstrom": {"O203": 1.693, "O197": 1.723, "O116": 1.781, "O94": 1.954}, "bond_angles_degrees": [88.0, 109.1, 109.8, 110.7, 117.4, 120.2]}, {"atom": "Ga4", "bonds_angstrom": {"O215": 1.841, "O115": 1.843, "O77": 1.869, "O104": 1.895}, "bond_angles_degrees": [90.3, 105.5, 107.3, 111.0, 117.4, 124.6]}, {"atom": "Ga5", "bonds_angstrom": {"O74": 1.893, "O259": 1.93, "O143": 2.199, "Zn34": 2.442}, "bond_angles_degrees": [85.0, 96.2, 99.7, 103.1, 111.1, 148.1]}, {"atom": "O143", "bonds_angstrom": {"H274": 0.975, "Zn53": 2.059, "Ga5": 2.199, "In15": 2.338}, "bond_angles_degrees": [91.0, 97.6, 101.7, 108.9, 113.6, 133.4]}]}, "near_atoms_in_HSE06_angstrom": {"start": {"H274": [1.39, -0.86, 0.47], "O143": [-0.5, 0.32, -1.14], "Ga5": [1.25, -0.27, -1.07], "Zn34": [0.47, 0.03, 1.68], "O203": [-0.96, -1.27, 1.99], "O255": [-1.27, 1.52, 1.72], "Zn53": [-0.64, 2.25, -1.27], "O197": [-1.09, -2.66, -0.39], "In15": [-2.02, -1.18, -1.57], "Zn24": [-2.44, -0.1, 1.62], "O259": [2.5, 1.12, -1.12], "O74": [1.53, -1.39, -2.49], "Al185": [-1.11, -2.82, 1.32], "O215": [2.36, 1.27, 1.95], "O237": [-3.37, -0.16, -0.29], "Zn52": [2.34, 2.48, 0.33], "O78": [-2.41, 2.89, -0.38], "O121": [-1.59, -0.74, -3.63], "Al146": [-2.03, 3.16, 1.53], "Zn31": [-3.74, 1.57, -1.13], "O119": [-1.01, 2.3, -3.38], "O77": [4.46, -0.25, 0.38], "Ga4": [3.99, 0.35, 2.09], "Ga3": [4.32, 0.84, -1.32], "O81": [3.03, -3.41, -1.09], "Zn46": [2.86, -0.46, -3.64], "O114": [3.14, -3.17, 2.16]}, "top, those over 0.1 Å from the start": {"H274": [0.0, 0.0, 0.0], "O143": [-0.6, 0.35, -1.24], "Zn34": [0.56, -0.08, 1.66]}, "end, those over 0.1 Å from the start": {"H274": [-0.89, 0.65, -0.11], "O143": [-0.66, 0.48, -1.05], "Ga5": [1.33, -0.38, -0.71], "Zn34": [0.7, -0.37, 1.65], "O255": [-1.38, 1.51, 1.67], "Zn53": [-0.64, 2.5, -1.44], "In15": [-2.14, -1.24, -1.6], "O74": [1.43, -1.32, -2.34], "O215": [2.51, 1.33, 1.97], "Zn46": [2.75, -0.36, -3.49]}}, "other_routes_in_r²SCAN": ["Its top lies 0.02 eV under the given one's."], "run_times": ["r²SCAN relaxation in our DFT code (273 atoms): 41 s on 16 vCPUs (AMD EPYC).", "r²SCAN single point with a search for lower states in our DFT code, 4 runs (273 atoms): 156 to 326 s each on 16 vCPUs (AMD EPYC, Intel Xeon).", "sketches of the reaction's routes from a model of springs: 5 s on 2 vCPUs (AMD EPYC).", "searches for saddles and their ends with a learned potential, and not DFT (273 atoms): 68 s on one shared H100.", "r²SCAN single point in our DFT code, 4 runs (273 atoms): 62 to 101 s each on 16 vCPUs (AMD EPYC).", "r²SCAN relaxation of a reaction's end in our DFT code, 6 runs (273 atoms): 103 to 260 s each on 16 vCPUs (AMD EPYC).", "r²SCAN elastic band in our DFT code, 2 runs (273 atoms): 1,019 to 1,078 s each on 16 vCPUs (AMD EPYC, Intel Xeon).", "HSE06 relaxation in our DFT code (273 atoms): 400 s on 16 vCPUs (AMD EPYC).", "HSE06 single point with a search for lower states in our DFT code (273 atoms): 607 s on 32 vCPUs (AMD EPYC).", "HSE06 relaxation of a reaction's end in our DFT code (273 atoms): 23 s on one H200.", "HSE06 relaxation of a reaction's end in our DFT code (273 atoms): 20 s on one H100.", "HSE06 elastic band in our DFT code (273 atoms): 101 s on one H100.", "HSE06 single point with a search for lower states in our DFT code (273 atoms): 45 s on one H200.", "HSE06 single point with a search for lower states in our DFT code, 2 runs (273 atoms): 43 to 44 s each on one H100.", "HISS single point with a search for lower states in our DFT code, 2 runs (273 atoms): 64 to 65 s each on one H200.", "HISS single point with a search for lower states in our DFT code (273 atoms): 625 s on 32 vCPUs (AMD EPYC).", "HISS single point with a search for lower states in our DFT code (273 atoms): 57 s on one H100.", "r²SCAN displacements of hydrogen in our DFT code, 3 runs (273 atoms): 158 to 226 s each on 16 vCPUs (AMD EPYC)."]}